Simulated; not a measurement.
{"formula": "TiSnO3", "space_group": "P2_1/m", "property": "lattice thermal conductivity", "of": {"temperature_K": 600}, "method": {"name": "the phonons' Boltzmann equation with three-phonon, four-phonon and isotope scattering, and wave-like tunnelling between branches, on forces from r²SCAN+rVV10", "program": "The DFT code, phono3py 4.13 and FourPhonon 1.3, with our own scripts for the force constants", "known_error": "In our tests near 300 K, some in PBEsol, crystals that were too anharmonic for this method or had imaginary modes came out at 0.3 to 4 times the measured value."}, "notes": ["The crystal is taken as perfectly ordered, and any mixing of its elements on one kind of site, as in a solid solution, would usually lower the conductivity, and greatly if their masses differ widely.", "Wavevectors q are in the reciprocal axes of the conventional cell.", "The values leave out spin–orbit coupling.", "The remaining notes are on the crystal's structure and ground state.", "The gap in r²SCAN+rVV10 is typically 20 to 30% too narrow, by our tests."], "caution": "Some of these results are doubtful; see the notes after them.", "structure": {"cell": {"a": 6.151, "b": 3.658, "c": 6.702, "beta": 111.4}, "sites": [["Ti", "2e", 0.0178, 0.25, 0.1936], ["Sn", "2e", 0.4196, 0.25, 0.7225], ["O", "2e", 0.0532, 0.25, 0.902], ["O", "2e", 0.3091, 0.25, 0.3865], ["O", "2e", 0.8059, 0.25, 0.3269]], "relaxed_in": "r²SCAN+rVV10", "starting_structure": "a calculated one from the Alexandria database"}, "values": {"conductivity_W_per_m_K": null}, "ground_state": {"method": "r²SCAN+rVV10", "program": "dft", "energy_above_hull_meV_per_atom": 68, "magnetic_order": "none"}, "notes_on_the_results": {"notes": ["The conductivity isn't settled, since at 600 K the calculated widths of its phonons are on average 9.5% of their frequencies, and we trust this perturbation theory only up to 8%. The fitted force constants give no imaginary phonon.", "Much of the heat would pass by tunnelling between modes, which this method overestimates in a crystal of weakly bound layers, chains or molecules. The solution itself came to 2.08 W/(m K), as a mean over directions. That and the figures below may be far off, and count as no values. In our tests, crystals that were too anharmonic mostly came out at 0.4 to 0.9 times their measured conductivities, but CuI at 4 times. The force constants were fitted to the forces in 142 randomly displaced supercells, with Born charges found by perturbation theory with r²SCAN.", "By direction, the solution came to 1.43 W/(m K) along a, 2.91 along b and 1.90 along c. The lowest isn't settled, since much of it is tunnelling between modes, which this method overestimates across weakly bound layers or chains.", "The heat capacity is 2.75 MJ/(m³ K). In displacements as large as classical thermal motion's, the cubic forces are 22% of the harmonic ones. The strongest bonds set that figure, which says little of a loosely held atom. Over all the modes, most of which carry little heat, the phonons' widths are on average 9.5% of their frequencies. Four-phonon collisions make 25% of the scattering of those that carry the heat.", "Half of the heat is carried by phonons below 60 cm⁻¹, and nine tenths below 408, in a spectrum that reaches 840. Half is carried by free paths of over 3.9 nm, in modes that hold 1.9% of the heat capacity. Half is carried by phonons that are faster than 2.5 km/s, and half by those that live longer than 1.9 ps. These medians follow whichever modes still carry the heat, so more scattering can raise them.", "By frequency, in steps of 100 cm⁻¹ from zero, the shares of the heat are 64, 13, 7, 6, 3 and 3%, with 5% above 600. By branch, counted from the lowest at each wavevector, the first 6 carry 19, 23, 16, 5, 4 and 2%, and the other 24 together 32%.", "These are the 8 modes with the largest shares of the heat on this mesh of 945 wavevectors, each with its number of equivalent wavevectors, its frequency, speed and lifetime, and their joint share: branch 2 at q = (1/9, 0, 0), ×2, 15 cm⁻¹, 3.0 km/s, 44 ps, 3.1%; branch 3 at q = (0, 0, 1/7), ×2, 34 cm⁻¹, 4.3 km/s, 17 ps, 2.9%; branch 2 at q = (1/9, 1/15, 0), ×4, 24 cm⁻¹, 2.9 km/s, 21 ps, 2.4%; branch 3 at q = (0, 1/15, 0), ×2, 31 cm⁻¹, 4.8 km/s, 10 ps, 1.8%; branch 2 at q = (0, 1/15, 0), ×2, 18 cm⁻¹, 3.1 km/s, 22 ps, 1.6%; branch 2 at q = (0, 1/15, 1/7), ×4, 29 cm⁻¹, 2.9 km/s, 13 ps, 1.5%; branch 1 at q = (0, 0, 1/7), ×2, 14 cm⁻¹, 1.9 km/s, 48 ps, 1.5%; branch 3 at q = (1/9, 0, 0), ×2, 24 cm⁻¹, 3.7 km/s, 13 ps, 1.3%. The modes nearest Γ also stand for the longer waves that the mesh misses, so their shares, and those of the lowest frequencies, depend on the mesh. The four-phonon rates are sampled at random, so the lifetime and share of a mode that is scattered mostly that way can be far off.", "It would be 26% higher without four-phonon scattering, the same with one isotope of each element, and 1% lower by relaxation times, which treat every collision as resisting the flow. Tunnelling between modes gives 32% of it, or 0.66 W/(m K), which is left out of the shares of the heat above. Our own correction for the longest sound waves, which phono3py's mesh samples poorly, gives 7% of the conductivity. In grains of 100 nm, whose walls scatter every phonon, it is 1.88 W/(m K), or 90% as much. Of the heat in those grains, tunnelling aside, half is carried below 74 cm⁻¹ and nine tenths below 470, and the lowest three branches carry 51%. Tunnelling isn't calculated again for the mean values without four-phonon scattering, with one isotope of each element and in grains, but is held at 0.66 W/(m K).", "By the fitted force constants, the lowest optical mode at Γ is 51 cm⁻¹, moving the atoms mostly along b, with 97% of its kinetic energy on Sn; and the lowest mode of the waves that double the cell, at q = (1/2, 0, 0), is 32 cm⁻¹, moving the atoms mostly along b, with 84% of its kinetic energy on Sn. Under 40 cm⁻¹ the fit can be off by tens of cm⁻¹, and can hide a weak instability.", "At 600 K its phonons are strongly damped. Heat then also shifts their frequencies, which is left out, and can change the value by a third or more.", "A separate calculation of its harmonic spectrum, by frozen waves, found no imaginary mode at its own wavevectors.", "The remaining notes are on the crystal's structure and ground state.", "Another structure of this formula, one from the Materials Project in space group R-3, lies 41 meV per atom below the crystal."]}, "run_times": {"this_property": ["Drawing of randomly displaced supercells: 1 s on 4 vCPUs (AMD EPYC).", "r²SCAN+rVV10 single point, 102 runs: from 10 s (30 atoms, 2×2×2 k-mesh) to 30 s (40 atoms, 2×2×2 k-mesh) on 4 vCPUs (AMD EPYC), summing to 35 min.", "r²SCAN+rVV10 single point, 44 runs: from 9 s (50 atoms, 8 k-points) to 17 s (50 atoms, 2×2×2 k-mesh) on 16 vCPUs (AMD EPYC), summing to 9.1 min.", "r²SCAN DFPT permittivity and Born charges with their ground state (10 atoms, 96 k-points, further k-points of its own for the field's response): 15 s on 16 vCPUs (AMD EPYC).", "phono3py and FourPhonon, phonon Boltzmann transport with three-phonon scattering and randomly sampled four-phonon processes, after a fit of force constants to given forces (10 atoms, 945 three-phonon q-points): 4.5 min on 16 vCPUs (AMD EPYC).", "Together these used 6.0 vCPU-hours."]}}